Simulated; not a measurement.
{"formula": "ZnAl2O4", "space_group": "Fd-3m", "property": "dielectric response", "method": {"name": "r²SCAN perturbation theory, at 0 K", "program": "dft", "known_error": "In our tests against measurements, in r²SCAN, electronic permittivities of main-group and closed-shell compounds were typically 4% too high (65 crystals), and static ones under 20 were 4% off (85, mostly measured at room temperature)."}, "notes": ["The indices and the reflectance, at normal incidence, hold well below the gap and above the vibrations, and the polarisability is by Clausius and Mossotti's relation.", "Tensors have x along a and y in the plane of a and b, and a Born tensor is that of the atom at its site's listed position, with a row for each direction of the field.", "The listed frequencies are harmonic, at Γ and transverse, with each degenerate set given once. Stability away from Γ wasn't calculated.", "The remaining notes are on the crystal's structure and ground state.", "The gap in r²SCAN is typically 20 to 30% too narrow, by our tests."], "values": {"static_permittivity": 8.61, "electronic_permittivity": 3.22, "ionic_permittivity": 5.38, "refractive_index": 1.8, "principal_refractive_indices": [1.795, 1.795, 1.795], "birefringence": 0.0, "reflectance_below_the_gap": 0.081, "electronic_polarisability_Å3_per_formula_unit": 6.7, "static_permittivity_tensor": [[8.61, 0, 0], [0, 8.61, 0], [0, 0, 8.61]], "electronic_permittivity_tensor": [[3.22, 0, 0], [0, 3.22, 0], [0, 0, 3.22]], "born_charges_e": [{"site": "Zn", "mean": 2.09}, {"site": "Al", "mean": 2.91, "tensor": [[2.91, 0.14, 0.14], [0.14, 2.91, 0.14], [0.14, 0.14, 2.91]]}, {"site": "O", "mean": -1.98, "tensor": [[-1.98, -0.13, -0.13], [-0.13, -1.98, -0.13], [-0.13, -0.13, -1.98]]}], "infrared_active_frequencies_cm-1": [220, 483, 549, 657], "permittivity_that_each_adds": [0.83, 3.32, 0.66, 0.57], "other_optical_frequencies_cm-1": [193, 257, 361, 397, 422, 470, 507, 604, 660, 671, 769, 781], "highest_polar_longitudinal_frequency_cm-1": 830}, "measured": ["The measured highest Raman-active phonon that isn't an LO mode is 758 cm⁻¹, by Raman scattering, on a single crystal (quoted by Mohaček-Grošev et al., Journal of Alloys and Compounds, 2017).", "The measured static permittivity is 8.5, by microwave dielectric measurement, on a polycrystal (quoted by Shi et al., Journal of Electronic Materials, 2024).", "The measured refractive index is 1.805, for visible light, on a synthetic sample (assessed by Fleischer et al., U.S. Geological Survey Bulletin 1627, 1984).", "A measured frequency includes anharmonicity, which a harmonic one leaves out, and a mode that the measurement doesn't see can lie higher.", "A static permittivity can change greatly with temperature where a phonon is soft.", "An index that is measured with visible or near-infrared light lies above its long-wavelength limit, and the more so the nearer the light is to the gap.", "Measured: refractive index 1.78 (gahnite, at 589 nm).", "Measured: refractive index 1.8 (gahnite, at 589 nm, approximate value).", "Measured: static permittivity 8.5 (microwave dielectric measurement).", "Measured: static permittivity 8.5 (spinel, ceramic, microwave frequency)."], "structure": {"origin_choice": 2, "cell": {"a": 8.079}, "sites": [["Zn", "8a", 0.125, 0.125, 0.125], ["Al", "16d", 0.5, 0.5, 0.5], ["O", "32e", 0.2641, 0.2641, 0.2641]], "relaxed_in": "r²SCAN", "starting_structure": "a measured one from the Crystallography Open Database"}, "ground_state": {"method": "r²SCAN", "program": "dft", "energy_above_hull_meV_per_atom": 0, "magnetic_order": "none"}, "notes_on_the_results": {"notes": ["Of the 5.38 that the ions add to the mean permittivity, 3.32 comes from the vibration at 483 cm⁻¹ (kinetic energy 62% Al and 35% O), 0.83 from that at 220 cm⁻¹ (56% Zn, 22% O and 22% Al) and 0.66 from that at 549 cm⁻¹ (51% O and 44% Al). The polar vibrations' mean frequency, weighted by what each adds and taken over inverse squares, is 392 cm⁻¹.", "The lowest optical vibration's kinetic energy is 94% Zn, and the highest one's 100% O.", "The structure's symmetry forbids piezoelectricity."]}, "run_times": {"this_property": ["r²SCAN DFPT Γ-point phonons, permittivity and Born charges with their ground state (14 atoms, 4×4×4 k-mesh, 4×4×4 k-mesh for the field's response in a reduced basis): 3.4 min on 4 vCPUs (AMD EPYC)."]}}